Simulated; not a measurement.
{"property": "binding energies and charge levels of a defect pair", "host": "θ-Al₂O₃", "formula": "Al2O3", "space_group": "C2/m", "defect": "F on a site of O next to Hf on a site of Al", "symbol": "F_O–Hf_Al", "method": "The defects' values and the gaps are calculated by DFT, and not measured. The main ones are the hybrid HSE06's, with PBE0's and r²SCAN's beside them where those were obtained. The program is the DFT code, a plane-wave PAW code, at 420 eV, with one mean-value k-point in each supercell. In every functional the cell is held at r²SCAN's lattice, and the host's sites and the distances between them are r²SCAN's. At each charge r²SCAN relaxed many starts in the small cell (sites, bonds made or broken, spins and random moves), and the best of those in the main cell. HSE06 then relaxed the best few at the charges that might be stable, with further starts where a carrier might settle on one atom. PBE0, whose gap is wider, relaxed HSE06's lowest states again. Charged cells have Kumagai and Oba's correction (Phys. Rev. B 89, 195205), by our own code, with the static permittivity. Band edges are the perfect crystal's in the same functional, a hybrid's from a coarse mesh plus r²SCAN's change to a fine one, and they aren't shifted to the measured gap. As a check of the size, r²SCAN's lowest structures were relaxed again in the large cell. There is no spin–orbit coupling, dispersion term or vibrational energy. Each run's spin is collinear and fixed. Open shells with no net spin were tried only on dangling bonds in a covalent crystal, or where some moments had turned over by themselves. Holes on separate anions were mostly tried only with parallel spins, so their net spin is undecided.", "known_error": "Against 60 measured levels of pairs, most of them in Si and none a deep one in an oxide, this method's HSE06 missed by 0.09 eV on average and by at most 0.42, so close levels or spins may be in the wrong order, and 14 of the 60 came out metastable or at or beyond a band's edge. Against 18 measured binding energies HSE06 missed by 0.21 eV on average and by at most 0.74, nearly always binding too strongly. Other functionals' values weren't checked against measurements. Levels in wide-gap oxides and nitrides are probably less sure, since they move with the share of exact exchange. The large cell moved about 95% of r²SCAN's levels and bindings by 0.09 eV or less, though it tends to move a layered host's further. Searching 61 defects again, with three times the random moves, found a lower state in HSE06 for 5 of them, by 0.2 to 0.5 eV, and at 7 of 183 stable charges.", "definitions": "The two parts are nearest neighbours of their kinds of site, and an interstitial lies beside its partner or on an atom beside it. A binding energy is the separate parts' energy less the pair's, so it's positive where they attract. At a fixed charge the parts share it in the cheapest way that their counted states allow, which may leave a hole (h⁺) or an electron (e⁻) to the crystal. At a given Fermi level each has its own stable charge, and electrons come and go at that level. A neutral defect is the lowest of its neutral state and its charged ones with their carriers given to the crystal, at the band's edge or self-trapped. Each charge has the lowest sites, shape and spin that were found for it, so a level may join states on unlike sites. Levels are thermodynamic. Stable charges, structures and unlabelled values are HSE06's. A level at or just beyond an edge is of a localised state, and may lie inside the real gap, above all where HSE06's is too narrow. Another functional's values are for the same charges, from its own valence band, and may lie outside its own gap. They're left out where no such state was obtained in it, or its lowest isn't counted. A state isn't counted if a carrier has over 30% of its weight spread on the far half of the atoms, so shallow, hydrogen-like levels are missing, and such a donor or acceptor shows as charged across the gap. Nor is one in which the host breaks down at an extreme charge, by joining its anions with more holes than the parts bring or by further atoms leaving their sites, though most that have a milder charge's shape do count, as do most pairs with v_O at +2. Such states weren't searched in full. A state's energy is its cell's less the perfect cell's, with its electrons exchanged at the valence band's top and no reservoir for its atoms. Its nearest atoms are in Å from its middle. An atom's moment is the spin in its share of the cell, which can be a neighbour's dangling bond's. A small v is a vacancy.", "notes_with_values_in_HSE06_unless_they_name_another_method": [], "band_gap_eV": {"HSE06": 6.57, "PBE0": 7.32, "r2SCAN": 5.55}, "binding_energies": {"at_fixed_charge": [{"reaction": "F_O(+1) + Hf_Al(+1) → F_O–Hf_Al(+2)", "binding_eV": {"HSE06": -0.88, "PBE0": -0.88, "r2SCAN": -0.93, "r2SCAN_in_the_large_cell": -0.92}}, {"reaction": "F_O(+1) + Hf_Al(-1) → F_O–Hf_Al(0)", "binding_eV": {"HSE06": 0.92, "PBE0": 0.93, "r2SCAN": 0.93, "r2SCAN_in_the_large_cell": 0.94}}, {"reaction": "F_O(0) + Hf_Al(-1) → F_O–Hf_Al(-1)", "binding_eV": {"HSE06": 1.92, "PBE0": 1.92, "r2SCAN": 1.9, "r2SCAN_in_the_large_cell": 1.9}}, {"reaction": "F_O(-1) + Hf_Al(-1) → F_O–Hf_Al(-2)", "binding_eV": {"HSE06": 1.67, "PBE0": 1.68, "r2SCAN": 1.72, "r2SCAN_in_the_large_cell": 1.76}}], "by_fermi_level_in_HSE06": [{"fermi_level": "the valence band's top", "reaction": "F_O(+1) + Hf_Al(+1) → F_O–Hf_Al(+2)", "binding_eV": {"HSE06": -0.88}}, {"fermi_level": "mid-gap", "reaction": "F_O(+1) + Hf_Al(+1) → F_O–Hf_Al(+2)", "binding_eV": {"HSE06": -0.88}}, {"fermi_level": "the conduction band's bottom", "reaction": "F_O(-1) + Hf_Al(-1) → F_O–Hf_Al(-2)", "binding_eV": {"HSE06": 1.67}}], "between_neutral_defects_in_HSE06": {"binding_eV": {"HSE06": 1.44}, "with_their_carriers_in_the_crystal": []}, "further_apart_in_r2SCAN": {"charge": 2, "about": "Some pairings beyond nearest neighbours, on the nearest pair's kinds of site, each relaxed once at its spin, with no search. A negative energy means that it's bound more strongly.", "pairings": [{"sites_apart_Å": 3.41, "energy_above_the_nearest_pair_eV": {"r2SCAN": -0.49}}, {"sites_apart_Å": 3.58, "energy_above_the_nearest_pair_eV": {"r2SCAN": -0.51}}, {"sites_apart_Å": 4.2, "energy_above_the_nearest_pair_eV": {"r2SCAN": -0.49}}]}}, "stable_charges_in_HSE06": [2, 0, -1, -2], "charge_transition_levels": [{"transition": "(+2/0)", "above_valence_band_eV": {"HSE06": 4.84, "PBE0": 5.23, "r2SCAN": 3.97, "r2SCAN_in_the_large_cell": 3.97}, "below_conduction_band_in_HSE06_eV": 1.73}, {"transition": "(0/-1)", "above_valence_band_eV": {"HSE06": 5.34, "PBE0": 5.73, "r2SCAN": 4.49, "r2SCAN_in_the_large_cell": 4.49}, "below_conduction_band_in_HSE06_eV": 1.23}, {"transition": "(-1/-2)", "above_valence_band_eV": {"HSE06": 6.08, "PBE0": 6.47, "r2SCAN": 5.3, "r2SCAN_in_the_large_cell": 5.27}, "below_conduction_band_in_HSE06_eV": 0.49}], "levels_of_metastable_charges_between": [{"transition": "(+2/+1)", "above_valence_band_eV": {"HSE06": 4.9, "PBE0": 5.29, "r2SCAN": 3.94, "r2SCAN_in_the_large_cell": 3.95}, "below_conduction_band_in_HSE06_eV": 1.67}, {"transition": "(+1/0)", "above_valence_band_eV": {"HSE06": 4.77, "PBE0": 5.16, "r2SCAN": 4.0, "r2SCAN_in_the_large_cell": 4.0}, "below_conduction_band_in_HSE06_eV": 1.8}], "parts_alone": {"F_O": {"stable_charges_in_HSE06": [1, -1], "charge_transition_levels": [{"transition": "(+1/-1)", "above_valence_band_eV": {"HSE06": 6.08, "PBE0": 6.48, "r2SCAN": 5.29, "r2SCAN_in_the_large_cell": 5.29}, "below_conduction_band_in_HSE06_eV": 0.48}], "levels_of_metastable_charges_between": [{"transition": "(+1/0)", "above_valence_band_eV": {"HSE06": 6.33, "PBE0": 6.73, "r2SCAN": 5.46, "r2SCAN_in_the_large_cell": 5.45}, "below_conduction_band_in_HSE06_eV": 0.24}, {"transition": "(0/-1)", "above_valence_band_eV": {"HSE06": 5.83, "PBE0": 6.23, "r2SCAN": 5.13, "r2SCAN_in_the_large_cell": 5.13}, "below_conduction_band_in_HSE06_eV": 0.73}]}, "Hf_Al": {"stable_charges_in_HSE06": [1, 0, -1], "charge_transition_levels": [{"transition": "(+1/0)", "above_valence_band_eV": {"HSE06": 5.65, "PBE0": 6.05, "r2SCAN": 4.76, "r2SCAN_in_the_large_cell": 4.77}, "below_conduction_band_in_HSE06_eV": 0.91}, {"transition": "(0/-1)", "above_valence_band_eV": {"HSE06": 5.82, "PBE0": 6.21, "r2SCAN": 5.04, "r2SCAN_in_the_large_cell": 5.04}, "below_conduction_band_in_HSE06_eV": 0.75}]}}, "states": [{"method": "HSE06", "charge": 2, "stable_for_fermi_levels_eV": [0.0, 4.84], "net_spin_μB": 0, "structure": "One F lies on a 4-fold site of O, with 2 Al at 2.08 to 2.09 Å, 1 Hf at 2.13 Å and 3 O at 2.46 to 2.63 Å. One Hf lies on a 6-fold site of Al, with 5 O at 1.98 to 2.14 Å and 1 F at 2.13 Å. Those two atoms are 2.13 Å apart. Of the host's other atoms, these have drawn together: Al–Al from 3.49 to 2.68 Å and Al–O from 3.14 to 1.96 Å.", "energy_eV": {"HSE06": -15430.174}, "of_which_Kumagai_Oba_correction_eV": 1.118, "nearest_atoms": ["F 0.98 0.00 0.41", "Hf -0.98 0.00 -0.41", "O -2.94 0.00 -0.68", "O -0.57 -1.61 -1.51", "O -0.57 1.60 -1.52", "Al 0.77 1.54 1.80", "Al 0.77 -1.54 1.80", "O -1.06 1.50 1.11", "O -1.05 -1.50 1.11", "O 0.46 0.00 2.82", "Al 3.04 0.00 -1.40"], "next_state_found": {"method": "HSE06", "higher_by_eV": {"HSE06": 0.05}, "net_spin_μB": 0, "structure": "One F lies on a 3-fold site of O, with 2 Al at 1.83 to 2.20 Å and 1 Hf at 2.17 Å. One Hf lies on a 6-fold site of Al, with 5 O at 1.99 to 2.12 Å and 1 F at 2.17 Å. Those two atoms are 2.17 Å apart."}}, {"method": "HSE06", "charge": 1, "stable_for_fermi_levels_eV": null, "net_spin_μB": 1, "structure": "One F lies 0.39 Å from a 3-fold site of O, with 2 Al at 1.86 to 1.92 Å and 1 Hf at 2.19 Å. One Hf lies on a 6-fold site of Al, with 5 O at 2.02 to 2.21 Å and 1 F at 2.19 Å. Those two atoms are 2.19 Å apart. Its largest moments, in μB, are 0.46 on Hf and 0.10 on F.", "energy_eV": {"HSE06": -15425.273}, "of_which_Kumagai_Oba_correction_eV": 0.406}, {"method": "HSE06", "charge": 0, "stable_for_fermi_levels_eV": [4.84, 5.34], "net_spin_μB": 0, "structure": "One F lies 0.58 Å from a 3-fold site of O, with 2 Al at 1.79 to 2.13 Å and 1 Hf at 2.14 Å. One Hf lies 0.32 Å from a 6-fold site of Al, with 5 O at 2.01 to 2.30 Å and 1 F at 2.14 Å. Those two atoms are 2.14 Å apart.", "energy_eV": {"HSE06": -15420.501}, "of_which_Kumagai_Oba_correction_eV": 0, "nearest_atoms": ["F -0.25 0.97 0.37", "Hf 0.25 -0.97 -0.37", "Al 0.35 2.13 -0.85", "O -0.04 -2.76 0.50", "O 2.28 -0.99 -0.28", "O -1.63 -0.96 -1.27", "Al 0.45 0.22 2.24", "O 0.45 0.58 -2.03", "O 0.45 -2.54 -2.04", "O -1.56 2.01 -1.38", "O 0.04 3.46 0.40"], "next_state_found": {"method": "HSE06", "higher_by_eV": {"HSE06": 0.12}, "net_spin_μB": 0, "structure": "One F lies between the sites, with 2 Al at 1.79 to 2.18 Å, 1 Hf at 2.07 Å and 2 O at 2.22 to 2.27 Å. One Hf lies on a 6-fold site of Al, with 5 O at 2.03 to 2.22 Å and 1 F at 2.07 Å. A 3-fold site of O is empty, 1.59 Å from the F and 1.73 Å from the Hf. Those two atoms are 2.07 Å apart."}}, {"method": "HSE06", "charge": -1, "stable_for_fermi_levels_eV": [5.34, 6.08], "net_spin_μB": 1, "structure": "One F lies between the sites, with 2 Al at 1.88 to 1.93 Å, 1 Hf at 2.20 Å and 5 O at 2.25 to 2.39 Å. One Hf lies 0.33 Å from a 6-fold site of Al, with 5 O at 2.07 to 2.39 Å and 1 F at 2.20 Å. A 3-fold site of O is empty, 1.55 Å from the F and 1.56 Å from the Hf. Those two atoms are 2.20 Å apart. Its largest moments, in μB, are 0.43 on Hf and 0.15 on Al.", "energy_eV": {"HSE06": -15415.16}, "of_which_Kumagai_Oba_correction_eV": -0.02, "nearest_atoms": ["F -1.09 0.36 0.16", "Hf 0.64 -0.81 -0.53", "Al 0.91 0.41 1.97", "Al -2.41 -0.94 -0.14", "Al -2.29 1.83 -0.14", "Al 0.84 2.02 -0.82", "O 2.70 -0.99 -0.41", "O 0.40 -2.63 0.46", "O -1.21 -1.11 -1.54", "O 0.89 0.56 -2.22", "O -2.14 -1.08 1.62", "O -1.07 2.01 -1.49", "O -2.05 1.95 1.61", "O 0.90 -2.55 -2.15", "O -3.39 0.48 -0.47"]}, {"method": "HSE06", "charge": -2, "stable_for_fermi_levels_eV": [6.08, 6.57], "net_spin_μB": 0, "structure": "One F lies between the sites, with 2 Al at 1.86 to 1.89 Å, 1 Hf at 2.22 Å and 5 O at 2.26 to 2.37 Å. One Hf lies 0.36 Å from a 6-fold site of Al, with 5 O at 2.08 to 2.44 Å and 1 F at 2.22 Å. A 3-fold site of O is empty, 1.59 Å from the F and 1.54 Å from the Hf. Those two atoms are 2.22 Å apart.", "energy_eV": {"HSE06": -15409.079}, "of_which_Kumagai_Oba_correction_eV": 0.354, "nearest_atoms": ["F -1.11 0.36 0.16", "Hf 0.65 -0.82 -0.50", "Al 0.92 0.32 1.94", "Al -2.40 -0.94 -0.15", "Al -2.27 1.83 -0.17", "Al 0.88 1.96 -0.77", "O 2.72 -1.01 -0.42", "O 0.39 -2.72 0.39", "O -1.20 -1.11 -1.56", "O 0.90 0.55 -2.27", "O -2.18 -1.08 1.60", "O -1.07 2.00 -1.52", "O -2.05 1.96 1.59", "O -3.39 0.47 -0.49", "O 0.91 -2.56 -2.19"]}, {"method": "HSE06", "charge": -3, "stable_for_fermi_levels_eV": null, "net_spin_μB": 1, "structure": "One F lies between the sites, with 2 Al at 1.82 to 1.83 Å, 1 Hf at 2.27 Å and 4 O at 2.28 to 2.33 Å. One Hf lies 0.52 Å from a 6-fold site of Al, with 5 O at 2.13 to 2.39 Å, 1 F at 2.27 Å and 1 Al at 2.64 Å. A 4-fold site of O is empty, 3.08 Å from the F and 1.52 Å from the Hf. Those two atoms are 2.27 Å apart. Its largest moments, in μB, are 0.30 on Hf, 0.12 on Al and 0.10 on Al.", "energy_eV": {"HSE06": -15401.753}, "of_which_Kumagai_Oba_correction_eV": 1.126}], "search": {"charges_tried": [-4, -3, -2, -1, 0, 1, 2], "r2SCAN_relaxations_in_the_small_cell": 405, "r2SCAN_relaxations_in_the_main_cell": 40, "HSE06_relaxations": 17}, "host_crystal": {"lattice": "relaxed in r²SCAN", "primitive_cell_Å": ["0.0000 2.9092 0.0000", "-1.3529 0.0000 5.4543", "5.9033 -1.4546 -0.0127"], "atoms_Å": ["Al 0.6674 0.0000 1.6106", "Al 3.8830 1.4546 3.8310", "Al 3.7904 0.0000 0.9883", "Al 0.7599 1.4546 4.4533", "O 1.0732 0.0000 3.3170", "O 3.4771 1.4546 2.1246", "O 1.9574 0.0000 0.3608", "O 2.5929 1.4546 5.0808", "O 4.8216 0.0000 4.1177", "O -0.2713 1.4546 1.3239"], "static_permittivity_in_r2SCAN_xx_yy_zz": [8.1, 8.5, 8.4], "supercells": {"small": {"atoms": 100, "nearest_image_Å": 10.2}, "main": {"atoms": 190, "nearest_image_Å": 12.9, "matrix": [[4, -1, 0], [1, -1, -2], [3, 2, 1]], "k_point": [0.188, 0.353, 0.25]}, "large": {"atoms": 380, "nearest_image_Å": 16.2}}}, "run_times": ["search of many r²SCAN relaxations, four at a time, in the small cell, 11 runs (100 atoms): 676 to 1,457 s each on 16 vCPUs (AMD EPYC).", "r²SCAN relaxation, in the main cell, 45 runs: 33 to 330 s each on 8 vCPUs (AMD EPYC, Intel Xeon).", "HSE06 band edges, in the primitive cell (10 atoms): 11 s on 32 vCPUs (AMD EPYC).", "r²SCAN band edges, in the primitive cell, 2 runs (10 atoms): 6 to 38 s each on 32 vCPUs (AMD EPYC).", "HSE06 relaxation, in the main cell, 18 runs: 5 to 20 s each on one H100.", "r²SCAN relaxation, in the large cell, 6 runs: 4 to 8 s each on one H100.", "PBE0 relaxation, in the main cell, 6 runs: 5 to 10 s each on one H100.", "PBE0 band edges, in the primitive cell (10 atoms): 12 s on 32 vCPUs (AMD EPYC)."]}